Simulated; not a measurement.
{"series": "Permittivity and gap: anatase TiO₂ with 4 Sc for Ti and 4 M for Ti in 8 formula units, in the lowest arrangement found, stress-free", "what_changes": "M", "about": "These values are gathered from the members' own records, and the series may have further members that aren't given here. A pair of members is compared in the methods that have both. The methods disagree on it if two put it in opposite orders, each by more than any stated margin, and it's otherwise too close to tell if one is within that margin. Signs are counted likewise. A percentage is null where the mean size is within the margin. Agreement between methods doesn't show that they're right.", "quantities": [{"quantity": "1000 over the mean static permittivity", "methods_and_checks": ["DFT in VASP at 0 K, in small ordered cells, from structures that the learned potential PET-MAD proposed. Each functional has its own relaxations. A ferroelectric cell's permittivity is that of one frozen domain. So a dopant or strain that makes it more polar can lower it here, and yet raise it at room temperature, by bringing the Curie point nearer. No such permittivity has a check against measurements. Of the checks against measurements that bear on such cells, r²SCAN+rVV10 passed 1 and missed 3, as the members' records say. It missed the check of changes with doping and alloying. A doped cell is one arrangement in one shape of cell, either of which can decide the sign of a change."], "members": [{"member": "Sb", "note": "As the cell repeats, its added Sb and Sc atoms form an endless network of sites under 4 Å apart.", "r²SCAN+rVV10": 101.1, "PBEsol": 96.5, "LDA": 100.6}, {"member": "Ta", "note": "As the cell repeats, its added Sc and Ta atoms form an endless network of sites under 4 Å apart.", "r²SCAN+rVV10": 66.6, "PBEsol": 63.9, "LDA": 67.1}], "agreement": {"margin": 0.8, "all methods": {"on_each_member's_sign": {"agree": 2, "disagree": 0}, "on_each_pair's_order": {"agree": 1, "disagree": 0}}, "PBEsol against r²SCAN+rVV10": {"on_each_member's_sign": {"agree": 2, "disagree": 0}, "on_each_pair's_order": {"agree": 1, "disagree": 0}, "mean_difference": -3.65, "mean_absolute_difference_as_percent_of_the_mean_size": 4.4, "mean_absolute_difference_in_changes_between_members_as_percent_of_their_mean_size": 5.5}, "LDA against r²SCAN+rVV10": {"on_each_member's_sign": {"agree": 2, "disagree": 0}, "on_each_pair's_order": {"agree": 1, "disagree": 0}, "mean_difference": 0.0, "mean_absolute_difference_as_percent_of_the_mean_size": 0.6, "mean_absolute_difference_in_changes_between_members_as_percent_of_their_mean_size": 2.9}}}, {"quantity": "the permittivity between fields of ±1 MV/cm along the most polarisable axis", "methods_and_checks": ["DFT in VASP at 0 K, in small ordered cells, from structures that the learned potential PET-MAD proposed. Each functional has its own relaxations. Of the checks against measurements that bear on such cells, r²SCAN+rVV10 passed none and missed 1, as the members' records say. A doped cell is one arrangement in one shape of cell, either of which can decide the sign of a change."], "members": [{"member": "Sb", "note": "As the cell repeats, its added Sb and Sc atoms form an endless network of sites under 4 Å apart.", "r²SCAN+rVV10": 10.6, "PBEsol": 11.2, "LDA": 10.7}, {"member": "Ta", "note": "As the cell repeats, its added Sc and Ta atoms form an endless network of sites under 4 Å apart.", "r²SCAN+rVV10": 15.7, "PBEsol": 16.4, "LDA": 15.6}], "agreement": {"margin": 0.5, "all methods": {"on_each_member's_sign": {"agree": 2, "disagree": 0}, "on_each_pair's_order": {"agree": 1, "disagree": 0}}, "PBEsol against r²SCAN+rVV10": {"on_each_member's_sign": {"agree": 2, "disagree": 0}, "on_each_pair's_order": {"agree": 1, "disagree": 0}, "mean_difference": 0.65, "mean_absolute_difference_as_percent_of_the_mean_size": 4.9, "mean_absolute_difference_in_changes_between_members_as_percent_of_their_mean_size": 2.0}, "LDA against r²SCAN+rVV10": {"on_each_member's_sign": {"agree": 2, "disagree": 0}, "on_each_pair's_order": {"agree": 1, "disagree": 0}, "mean_difference": 0.0, "mean_absolute_difference_as_percent_of_the_mean_size": 0.8, "mean_absolute_difference_in_changes_between_members_as_percent_of_their_mean_size": 3.9}}}, {"quantity": "the gap, in eV", "methods_and_checks": ["DFT in VASP at 0 K, in small ordered cells, from structures that the learned potential PET-MAD proposed. Each functional has its own relaxations, but for the hybrids and any G₀W₀, which are on the r²SCAN+rVV10 structures. Of the checks against measurements that bear on such cells, HSE06 passed 1 and missed none, as the members' records say. A doped cell is one arrangement in one shape of cell, either of which can decide the sign of a change."], "members": [{"member": "Sb", "note": "As the cell repeats, its added Sb and Sc atoms form an endless network of sites under 4 Å apart.", "r²SCAN+rVV10": 3.45, "PBEsol": 2.76, "LDA": 2.94, "HSE06": 4.61, "dielectric-dependent hybrid": 5.28}, {"member": "Ta", "note": "As the cell repeats, its added Sc and Ta atoms form an endless network of sites under 4 Å apart.", "r²SCAN+rVV10": 4.21, "PBEsol": 3.69, "LDA": 3.66, "HSE06": 5.35, "dielectric-dependent hybrid": 5.81}], "agreement": {"margin": 0.02, "all methods": {"on_each_member's_sign": {"agree": 2, "disagree": 0}, "on_each_pair's_order": {"agree": 1, "disagree": 0}}, "PBEsol against r²SCAN+rVV10": {"on_each_member's_sign": {"agree": 2, "disagree": 0}, "on_each_pair's_order": {"agree": 1, "disagree": 0}, "mean_difference": -0.605, "mean_absolute_difference_as_percent_of_the_mean_size": 15.8, "mean_absolute_difference_in_changes_between_members_as_percent_of_their_mean_size": 22.4}, "LDA against r²SCAN+rVV10": {"on_each_member's_sign": {"agree": 2, "disagree": 0}, "on_each_pair's_order": {"agree": 1, "disagree": 0}, "mean_difference": -0.53, "mean_absolute_difference_as_percent_of_the_mean_size": 13.8, "mean_absolute_difference_in_changes_between_members_as_percent_of_their_mean_size": 5.3}, "HSE06 against r²SCAN+rVV10": {"on_each_member's_sign": {"agree": 2, "disagree": 0}, "on_each_pair's_order": {"agree": 1, "disagree": 0}, "mean_difference": 1.15, "mean_absolute_difference_as_percent_of_the_mean_size": 30.0, "mean_absolute_difference_in_changes_between_members_as_percent_of_their_mean_size": 2.6}, "dielectric-dependent hybrid against r²SCAN+rVV10": {"on_each_member's_sign": {"agree": 2, "disagree": 0}, "on_each_pair's_order": {"agree": 1, "disagree": 0}, "mean_difference": 1.71, "mean_absolute_difference_as_percent_of_the_mean_size": 44.8, "mean_absolute_difference_in_changes_between_members_as_percent_of_their_mean_size": 30.3}}}]}